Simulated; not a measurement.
{"formula": "Y4As3P", "space_group": "Cmmm", "property": "relaxed structure and formation energy", "method": {"name": "r²SCAN", "program": "dft", "known_error": "On compounds other than oxides and halides in our tests, it missed measured formation enthalpies by 0.06 eV per atom and volumes by 1.6% on average. Its competing phases and elements may have used any of our builds. Put on one zero, their energies agreed within 0.13 meV per atom in nine of ten, but about one magnetic run in fifty ended in another state."}, "notes": ["A learned potential took the relaxation's first steps, and DFT finished it. No distortion of lower symmetry was looked for, except any that an order of spins or orbitals brings, so the crystal may be unstable against one.", "The hull is built from a list of measured and predicted phases of these elements, in the same method. Most of those were relaxed by a learned potential and then loosely by DFT, which in a few left the potential's cell as it was.", "In our tests the cohesive energies of 22 transition metals missed by 0.4 eV per atom on average, and a compound carries its elements' errors in proportion.", "The states at the Fermi level are averaged over about 0.1 eV.", "A label such as Y1 counts that element's sites, in the structure's order.", "The formation energy is relative to hcp Y (ferromagnetic in r²SCAN, unlike the real metal; the moments lower that metal by about 40 meV per Y atom), black As (not its usual form) and black P (measured enthalpies usually start from red P or else from white P, which lies higher).", "Our list of phases has no other structure of this formula, so none was compared."], "values": {"formation_energy_eV_per_atom": -1.827, "energy_above_hull_meV_per_atom": 4, "cohesive_energy_eV_per_atom": 5.39, "band_gap_eV": 0.0, "states_at_fermi_level_per_eV_per_atom": 0.07, "unenhanced_sommerfeld_coefficient_mJ_per_K2_per_mol_of_atoms": 0.18, "density_g_per_cm3": 5.23, "volume_Å3_per_atom": 24.26, "magnetic_order": "none", "dimensions_of_bonding": 3, "is_polar": false, "nearest_neighbours_Å": {"Y–P": 2.87, "Y–As": 2.89}, "neighbours": {"Y1": "2 P at 2.87 Å and 4 As (2 at 2.89 and 2 at 2.92 Å) [YP₂As₄ octahedron]", "Y2": "1 P at 2.87 Å and 5 As (4 at 2.89 and 1 at 2.92 Å) [YPAs₅ octahedron]", "As1": "6 Y at 2.92 Å", "As2": "6 Y at 2.89 Å", "P": "6 Y at 2.87 Å"}, "lowest_mixture_of_other_formulas": [{"formula": "YAs", "space_group": "Fm-3m", "share_of_atoms": 0.75, "formation_energy_eV_per_atom": -1.816, "structure_is_from": "the Materials Project"}, {"formula": "YP", "space_group": "Fm-3m", "share_of_atoms": 0.25, "formation_energy_eV_per_atom": -1.872, "structure_is_from": "the Materials Project"}], "energy_above_that_mixture_meV_per_atom": 4}, "structure": {"cell": {"a": 8.189, "b": 11.579, "c": 4.093}, "sites": [["Y", "4g", 0.2461, 0, 0], ["Y", "4j", 0, 0.248, 0.5], ["As", "2c", 0.5, 0, 0.5], ["As", "4e", 0.25, 0.25, 0], ["P", "2d", 0, 0, 0.5]], "relaxed_in": "r²SCAN", "before_relaxation": {"source": "a calculated one from the Alexandria database", "space_group": "Cmmm", "cell": {"a": 8.2, "b": 11.587, "c": 4.097}, "sites": [["Y", "4g", 0.2453, 0, 0], ["Y", "4j", 0, 0.2476, 0.5], ["As", "2c", 0.5, 0, 0.5], ["As", "4e", 0.25, 0.25, 0], ["P", "2d", 0, 0, 0.5]]}}, "notes_on_the_results": {"notes": ["Through its 4 As and 2 P, Y1 shares edges with 12 Y, and corners with 6 Y (Y–P/As–Y 180°). Through its 5 As and 1 P, Y2 shares edges with 12 Y, and corners with 6 Y (Y–P/As–Y 180°).", "No lower state came from starting with parallel spins.", "It has no gap, as the valence and conduction bands overlap, by at least 0.55 eV."]}, "run_times": {"relaxation_and_ground_state": ["The learned potential PET-MAD, first guess at the structure, which DFT may not use (8 atoms): 10 s on 4 vCPUs (AMD EPYC).", "r²SCAN single point, 5 runs (8 atoms): from 9 s (54 k-points, spin-polarised) to 21 s (432 k-points) on 4 vCPUs (AMD EPYC), summing to 73 s.", "r²SCAN relaxation (8 atoms, 224 k-points, 4 steps): 9 s on 16 vCPUs (AMD EPYC).", "r²SCAN single point with band energies, 2 runs (8 atoms, 240 k-points): 10 s (bands at 185 k-points) and 16 s (bands at 606 k-points) on 16 vCPUs (AMD EPYC).", "r²SCAN single point with band energies (8 atoms, 240 k-points, bands at 18 k-points): 12 s on 4 vCPUs (AMD EPYC).", "Together these used 16 vCPU-minutes."]}}